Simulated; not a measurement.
{"formula": "ScPdSb", "space_group": "F-43m", "property": "self-trapping of a carrier as a small polaron", "of": {"carrier": "electron"}, "method": {"name": "r²SCAN supercell at one k-point, searched from several distortions in PBEsol, with the carrier's self-interaction avoided by taking its energy from an orbital of the distorted, neutral cell and its forces from a run with a twentieth of it", "program": "VASP 6.6.1, with our DFT code for the permittivities", "known_error": "In 34 cases in oxides and halides, of which only three were free holes, it agreed with measurement on whether a carrier traps itself."}, "notes": ["A starting distortion around a single atom was calculated for Sc and Pd, and for no other element.", "The values leave out spin–orbit coupling."], "caution": "The crystal's structure or ground state is in some doubt; see the notes after the results.", "values": {"trapping_energy_eV": 0.0}, "structure": {"cell": {"a": 6.342}, "sites": [["Sc", "4a", 0, 0, 0], ["Pd", "4c", 0.25, 0.25, 0.25], ["Sb", "4b", 0.5, 0.5, 0.5]], "relaxed_in": "r²SCAN", "starting_structure": "a calculated one from the Materials Project"}, "ground_state": {"method": "r²SCAN", "program": "our DFT code", "energy_above_hull_meV_per_atom": 0, "magnetic_order": "none"}, "notes_on_the_results": {"notes": ["The supercell has 48 atoms, and its images lie 11.0 Å apart. In that cell, at one mean-value k-point, away from Γ, VASP relaxed two starting distortions with PBEsol, in which none bound the electron, and then the likeliest of them with r²SCAN. In r²SCAN, at that k-point, the undistorted cell's lowest empty orbital is 50% on Sc, 44% on Pd and 6% on Sb, counting only what lies within spheres about the atoms, which would miss much of it if it is s-like.", "No self-trapped electron was found. From the likeliest starting structure it spread too far to count as localised in both functionals, even when the forces that it exerts on the atoms were artificially increased. So the trapping energy is given as 0. A large polaron, wider than the cell, isn't ruled out.", "The remaining notes are on the crystal's structure and ground state.", "Without spin–orbit coupling, a narrow gap in r²SCAN of a compound of Sb, Te, Hg or Tl can be too wide as well as too narrow."]}, "run_times": {"this_property": ["Our DFT code, r²SCAN single point (3 atoms, 5×5×5 k-mesh): 5 s on 4 vCPUs (AMD EPYC).", "Our DFT code, r²SCAN DFPT Γ-point phonons, permittivity and Born charges with their ground state (3 atoms, 7×7×7 k-mesh, further k-points of its own for the field's response): 25 s on 4 vCPUs (AMD EPYC)."]}}